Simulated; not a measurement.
{"material": "CaSi on GaAs(001)", "family": "semiconductors under one contact", "design": {"semiconductor": "GaAs", "face": "(001)", "contact": "CaSi"}, "name": "CaSi on GaAs(001)", "semiconductor": "GaAs", "semiconductor_face": "(001)", "contact": "CaSi", "contact_structure": "CrB type", "contact_space_group": "Cmcm", "spin": "none, so any magnetic order is left out", "terminating_element": null, "segregated_element": null, "method": "Periodic cells of alternating semiconductor and contact, each with two interfaces and its own orientation of the contact, which takes the strain. The learned potential PET-MAD chose each cell's endings and arrangement. Our DFT code then relaxed all but the semiconductor's middle in r²SCAN (PAW, 480 eV). A barrier joins r²SCAN's Fermi level to the bulk's HSE06 band edges through the electrostatic potential in that middle, with spin–orbit coupling in the valence edge. It and the interface energy are means of the cell's two interfaces. The interface energy is against the bulk semiconductor and the strained contact, whose strain energy is the learned potential's, at the chemical potentials given, which are in the middle of any range that is left free, and against the pure element for any added atoms. That with no reservoir has each cell at the potentials that favour it least, of those that the two crystals allow. A relaxation has settled once its forces are under 0.12 eV/Å and the next step promises under 0.03 eV, or once they are under 0.35 eV/Å and two steps have gained under 0.03 eV.", "check_against_measurements": {"summary": "The calculated electron barriers were compared with 84 published values, for cleanly laid metals and a few silicides on 16 semiconductors, and their difference between two semiconductors under one contact was 0.42 eV off (root mean square), or 0.38 eV without two partly finished cases. Diamond, SiC, GaN and ZnO were then set aside, as their barriers had been 0.6 to 1.2 eV off in separate checks of changing the contact, and on the other eleven it was 0.30 eV off, against 0.58 eV for predicting none, with barriers that were 0.16 eV too low on average, and nearly 0.4 eV on ZnS, ZnTe and CdTe. The difference between two contacts on one III–V crystal was worse than predicting none, and so was that between two nitrides or other such compounds on Si or Ge. On Ge, counting a later comparison, six of the seven contacts that were calculated under 0.35 eV measure 0.49 to 0.60. The ordered alloys, InAs, GaSb, AlSb, AlP, BP, BAs, BeTe, CdSe, the polar faces of CdS, compound contacts on any of these but Si and Ge, hole barriers, interface energies and the effect of changing the face are unchecked.", "properties": {"electron barrier": {"bar": "missed, with an error in a change of 0.42 eV, against a bar of 0.40 and 1.50 for predicting no change, once two partly finished cases are counted", "least_change_taken_as_resolved": "0.45 eV"}}, "failed": {"a barrier's change between two contacts on one III–V crystal": "an error in a change of 0.22 eV, against a bar of 0.40 and 0.17 for predicting no change", "a barrier's change between two nitrides or other such compounds on Si or Ge": "an error in a change of 0.36 eV, against a bar of 0.40 and 0.26 for predicting no change"}}, "notes": ["arsenic's chemical potential is against its layers as r²SCAN relaxed them, which lie much further apart than in grey arsenic", "every interface is clean and at 0 K; the search lets the outer 3 to 4 Å of each crystal mix, which for a reactive metal can take up most or all of the contact, as that may be only 11 Å thick", "the search is short and can miss the lowest arrangement, and the barriers have no image lowering or band bending", "the k-mesh is shifted to leave out the zone's centre, so states at a band's very edge aren't sampled; a negative barrier means that the Fermi level lies in the band, and its size is rough", "VASP supplied the band edges' small steps from the k-mesh to the true extrema, and the spin–orbit shift"], "caution": "Some of these results are doubtful; see the notes after them.", "electron_barrier_eV": 0.3, "hole_barrier_eV": 0.92, "hse06_band_gap_eV": 1.23, "interface_energy_J_per_m2": -0.49, "interface_energy_with_no_reservoir_J_per_m2": 0.33, "values_are": "means over the cells", "cells_without_a_result": 0, "barrier_standard_error_eV": 0.1, "barrier_standard_error_is": "from the 0.14 eV by which such a contact's cells usually scatter", "chemical_potentials_against_the_elements_eV": {"Ga": -0.45, "As": -0.45, "Ca": -0.61, "Si": -0.61}, "cells": [{"contact_face": "(110)", "contact_strains_percent": [-2.4, -3.1], "area_angstrom2": 64.3, "formula": "As36Ca26Ga31Si18", "electron_barrier_eV": 0.37, "hole_barrier_eV": 0.85, "interface_energy_J_per_m2": -0.7, "rough_electron_barriers_at_the_semiconductors_upper_and_lower_faces_from_the_field_in_its_middle_eV": [0.51, 0.24], "k_mesh": [6, 2, 1], "largest_force_eV_per_angstrom": 0.069, "relaxation_settled": true, "thickest_mixed_layer_angstrom": 2.7, "contact_atoms": 44, "contact_atoms_over_3.6_angstrom_from_the_semiconductors": 28, "structure_from_the_learned_potential": {"lattice_angstrom": [[4.01, 4.01, 0.0], [-8.019, 8.019, 0.0], [1.451, -2.766, 40.54]], "species": ["Si", "Si", "Si", "Si", "Si", "Si", "Ca", "Ca", "Ca", "Ca", "Ca", "As", "As", "As", "As", "Ca", "Ga", "Ga", "Ca", "Ga", "Ga", "As", "As", "As", "As", "Ga", "Ga", "Ga", "Ga", "As", "As", "As", "As", "Ga", "Ga", "Ga", "Ga", "As", "As", "As", "As", "Ga", "Ga", "Ga", "Ga", "As", "As", "As", "As", "Ga", "Ga", "Ga", "Ga", "As", "As", "As", "As", "Ga", "Ga", "Ga", "Ga", "As", "As", "As", "As", "Ga", "Ga", "Ga", "Ga", "As", "As", "As", "As", "Ga", "Ga", "Ga", "Ca", "Ca", "As", "As", "Ca", "As", "Ca", "As", "Ca", "Ca", "Ca", "Si", "Si", "Si", "Si", "Si", "Si", "Ca", "Ca", "Ca", "Ca", "Ca", "Ca", "Si", "Si", "Si", "Si", "Si", "Si", "Ca", "Ca", "Ca", "Ca", "Ca", "Ca"], "cartesian_positions_angstrom": [[-0.897, 6.551, -16.44], [1.854, 3.86, -16.255], [-3.561, 9.248, -16.203], [-3.162, 6.922, -15.843], [-0.466, 4.291, -15.777], [-5.829, 9.616, -15.661], [1.455, 6.382, -14.711], [-1.081, 8.848, -14.511], [-4.034, 11.838, -13.511], [-4.132, 7.933, -13.045], [-0.056, 3.84, -12.556], [-2.101, 5.895, -12.458], [-6.031, 9.873, -12.205], [2.007, 5.765, -12.131], [-2.112, 9.933, -12.129], [-0.025, 7.68, -11.285], [-2.595, 6.1, -10.032], [1.038, 1.967, -9.971], [-4.066, 10.128, -9.986], [-5.084, 6.184, -9.91], [-1.397, 1.948, -9.811], [-1.98, 8.086, -8.615], [-2.034, 4.054, -8.611], [-6.013, 8.064, -8.543], [1.989, 3.953, -8.533], [-0.032, 4.054, -7.132], [0.015, 7.977, -7.127], [-3.984, 8.019, -7.074], [3.975, 3.992, -7.04], [-0.005, 2.03, -5.698], [-0.006, 6.015, -5.669], [-4.006, 5.988, -5.702], [-4.0, 10.008, -5.649], [-6.015, 6.015, -4.253], [2.005, 2.005, -4.253], [2.005, 6.015, -4.253], [-2.005, 6.015, -4.253], [-6.015, 8.019, -2.835], [2.005, 4.01, -2.835], [-2.005, 4.01, -2.835], [-2.005, 8.019, -2.835], [-4.01, 4.01, -1.418], [-4.01, 8.019, -1.418], [4.01, 4.01, -1.418], [0.0, 4.01, -1.418], [-4.01, 6.015, 0.0], [-4.01, 10.024, 0.0], [0.0, 2.005, 0.0], [0.0, 6.015, 0.0], [2.005, 6.015, 1.418], [-2.005, 6.015, 1.418], [-6.015, 6.015, 1.418], [2.005, 2.005, 1.418], [-2.005, 4.01, 2.835], [-2.005, 8.019, 2.835], [-6.015, 8.019, 2.835], [2.005, 4.01, 2.835], [4.01, 4.01, 4.253], [0.0, 4.01, 4.253], [0.0, 8.019, 4.253], [-4.01, 8.019, 4.253], [0.004, 1.997, 5.635], [-0.02, 6.012, 5.661], [-4.012, 6.034, 5.684], [-3.994, 10.015, 5.713], [2.012, 6.012, 7.01], [1.966, 1.985, 7.074], [-2.006, 6.092, 7.116], [-1.968, 9.952, 7.166], [-2.162, 3.979, 8.401], [2.092, 3.993, 8.532], [-6.019, 8.033, 8.581], [-1.812, 8.029, 8.731], [-0.102, 4.096, 9.548], [-3.901, 8.712, 9.789], [-3.945, 11.288, 10.002], [-3.44, 5.312, 10.577], [1.673, 1.809, 11.197], [-0.626, 4.228, 11.84], [-4.215, 7.693, 12.064], [1.655, 5.924, 12.309], [3.709, 3.921, 12.402], [-2.361, 9.818, 12.857], [-0.131, 7.983, 13.28], [-2.337, 6.168, 14.014], [0.185, 3.358, 14.502], [-5.265, 8.778, 14.514], [-0.483, 8.046, 15.63], [2.133, 5.37, 15.671], [-3.19, 10.712, 15.777], [-2.796, 8.407, 16.251], [-0.144, 5.751, 16.32], [2.546, 3.11, 16.335], [-2.103, 3.79, 17.514], [-4.76, 6.455, 17.495], [0.549, 1.102, 17.565], [-1.331, 7.228, 18.703], [-3.978, 9.887, 18.699], [1.338, 4.574, 18.708], [-3.312, 5.262, 19.946], [-5.957, 7.915, 19.97], [-0.636, 2.581, 19.959], [-2.938, 2.977, 20.543], [-5.595, 5.624, 20.571], [-0.235, 0.275, 20.543], [-0.92, 5.016, 21.787], [-3.558, 7.661, 21.813], [1.806, 2.295, 21.806], [-4.166, 4.445, 23.06], [-6.76, 7.082, 23.032], [-1.444, 1.779, 22.895]]}, "structure_relaxed_in_r2scan": {"lattice_angstrom": [[4.01, 4.01, 0.0], [-8.019, 8.019, 0.0], [1.427, -2.752, 40.547]], "species": ["Si", "Si", "Si", "Si", "Si", "Si", "Ca", "Ca", "Ca", "Ca", "Ca", "As", "As", "As", "As", "Ca", "Ga", "Ga", "Ca", "Ga", "Ga", "As", "As", "As", "As", "Ga", "Ga", "Ga", "Ga", "As", "As", "As", "As", "Ga", "Ga", "Ga", "Ga", "As", "As", "As", "As", "Ga", "Ga", "Ga", "Ga", "As", "As", "As", "As", "Ga", "Ga", "Ga", "Ga", "As", "As", "As", "As", "Ga", "Ga", "Ga", "Ga", "As", "As", "As", "As", "Ga", "Ga", "Ga", "Ga", "As", "As", "As", "As", "Ga", "Ga", "Ga", "Ca", "Ca", "As", "As", "Ca", "As", "Ca", "As", "Ca", "Ca", "Ca", "Si", "Si", "Si", "Si", "Si", "Si", "Ca", "Ca", "Ca", "Ca", "Ca", "Ca", "Si", "Si", "Si", "Si", "Si", "Si", "Ca", "Ca", "Ca", "Ca", "Ca", "Ca"], "cartesian_positions_angstrom": [[-0.869, 6.538, -16.42], [1.882, 3.86, -16.27], [-3.514, 9.226, -16.26], [-3.136, 6.925, -15.856], [-0.424, 4.279, -15.78], [-5.761, 9.618, -15.692], [1.514, 6.382, -14.715], [-1.06, 8.877, -14.51], [-4.029, 11.878, -13.437], [-4.144, 7.967, -13.074], [-0.07, 3.873, -12.528], [-2.128, 5.915, -12.417], [-6.037, 9.892, -12.144], [1.993, 5.788, -12.118], [-2.112, 9.939, -12.112], [-0.031, 7.704, -11.294], [-2.584, 6.108, -9.999], [1.027, 1.976, -9.932], [-4.069, 10.132, -9.986], [-5.085, 6.184, -9.875], [-1.41, 1.941, -9.793], [-1.988, 8.1, -8.598], [-2.041, 4.053, -8.585], [-6.029, 8.071, -8.512], [1.973, 3.955, -8.514], [-0.041, 4.056, -7.117], [0.007, 7.976, -7.12], [-3.994, 8.034, -7.073], [3.968, 3.984, -7.037], [-0.009, 2.027, -5.693], [-0.008, 6.016, -5.658], [-4.008, 5.995, -5.7], [-4.004, 10.012, -5.637], [-6.015, 6.015, -4.253], [2.005, 2.005, -4.253], [2.005, 6.015, -4.253], [-2.005, 6.015, -4.253], [-6.015, 8.019, -2.835], [2.005, 4.01, -2.835], [-2.005, 4.01, -2.835], [-2.005, 8.019, -2.835], [-4.01, 4.01, -1.418], [-4.01, 8.019, -1.418], [4.01, 4.01, -1.418], [0.0, 4.01, -1.418], [-4.01, 6.015, 0.0], [-4.01, 10.024, 0.0], [0.0, 2.005, 0.0], [0.0, 6.015, 0.0], [2.005, 6.015, 1.418], [-2.005, 6.015, 1.418], [-6.015, 6.015, 1.418], [2.005, 2.005, 1.418], [-2.005, 4.01, 2.835], [-2.005, 8.019, 2.835], [-6.015, 8.019, 2.835], [2.005, 4.01, 2.835], [4.01, 4.01, 4.253], [0.0, 4.01, 4.253], [0.0, 8.019, 4.253], [-4.01, 8.019, 4.253], [-0.008, 1.998, 5.632], [-0.026, 6.014, 5.657], [-4.0, 6.036, 5.668], [-3.991, 10.019, 5.702], [2.001, 6.025, 7.012], [1.96, 1.977, 7.059], [-2.005, 6.101, 7.117], [-1.954, 9.953, 7.148], [-2.159, 4.001, 8.388], [2.092, 3.987, 8.497], [-6.001, 8.028, 8.547], [-1.799, 8.041, 8.702], [-0.097, 4.097, 9.538], [-3.898, 8.706, 9.761], [-3.936, 11.306, 9.941], [-3.468, 5.202, 10.646], [1.7, 1.849, 11.193], [-0.62, 4.212, 11.83], [-4.218, 7.684, 12.031], [1.642, 5.93, 12.411], [3.718, 3.962, 12.318], [-2.403, 9.854, 12.839], [-0.168, 8.021, 13.322], [-2.342, 6.169, 14.011], [0.176, 3.342, 14.522], [-5.26, 8.731, 14.529], [-0.514, 8.014, 15.672], [2.136, 5.37, 15.674], [-3.173, 10.695, 15.789], [-2.816, 8.377, 16.285], [-0.153, 5.73, 16.328], [2.562, 3.103, 16.32], [-2.118, 3.778, 17.478], [-4.762, 6.424, 17.472], [0.558, 1.09, 17.543], [-1.333, 7.214, 18.714], [-3.976, 9.875, 18.685], [1.339, 4.565, 18.693], [-3.316, 5.244, 19.956], [-5.967, 7.904, 19.979], [-0.64, 2.563, 19.962], [-2.923, 2.973, 20.561], [-5.581, 5.631, 20.594], [-0.226, 0.281, 20.553], [-0.902, 5.01, 21.797], [-3.556, 7.663, 21.824], [1.817, 2.298, 21.829], [-4.15, 4.451, 23.067], [-6.74, 7.086, 23.066], [-1.439, 1.776, 22.931]]}}, {"contact_face": "(110)", "contact_strains_percent": [3.5, 2.8], "area_angstrom2": 96.5, "formula": "As53Ca35Ga48Si24", "electron_barrier_eV": 0.23, "hole_barrier_eV": 1.0, "interface_energy_J_per_m2": -0.28, "depth_of_the_deepest_atom_whose_bonding_differs_from_the_bulks_angstrom": 4.3, "k_mesh": [4, 2, 1], "largest_force_eV_per_angstrom": 0.129, "relaxation_settled": true, "thickest_mixed_layer_angstrom": 2.3, "contact_atoms": 59, "contact_atoms_over_3.6_angstrom_from_the_semiconductors": 39, "structure_from_the_learned_potential": {"lattice_angstrom": [[8.019, 0.0, 0.0], [0.0, 12.029, 0.0], [-0.189, 0.381, 39.312]], "species": ["Si", "Si", "Si", "Si", "Si", "Si", "Si", "Si", "Ca", "Ca", "Ca", "Ca", "Ca", "Ca", "Ca", "Ca", "As", "As", "As", "As", "As", "Ga", "Ga", "Ga", "Ga", "Ga", "Ga", "Ca", "As", "As", "As", "As", "As", "As", "Ga", "Ga", "Ga", "Ga", "Ga", "Ga", "As", "As", "As", "As", "As", "As", "Ga", "Ga", "Ga", "Ga", "Ga", "Ga", "As", "As", "As", "As", "As", "As", "Ga", "Ga", "Ga", "Ga", "Ga", "Ga", "As", "As", "As", "As", "As", "As", "Ga", "Ga", "Ga", "Ga", "Ga", "Ga", "As", "As", "As", "As", "As", "As", "Ga", "Ga", "Ga", "Ga", "Ga", "Ga", "As", "As", "As", "As", "As", "As", "Ga", "Ga", "Ga", "Ga", "Ga", "Ga", "As", "As", "As", "As", "As", "As", "Ga", "Ga", "Ga", "Ga", "Ga", "Ga", "Ca", "Ca", "As", "As", "As", "As", "As", "As", "Ca", "Ca", "Ca", "Ca", "Ca", "Ca", "Ca", "Ca", "Si", "Si", "Si", "Si", "Si", "Si", "Si", "Si", "Ca", "Ca", "Ca", "Ca", "Ca", "Ca", "Ca", "Ca", "Si", "Si", "Si", "Si", "Si", "Si", "Si", "Si", "Ca", "Ca", "Ca", "Ca", "Ca", "Ca", "Ca", "Ca"], "cartesian_positions_angstrom": [[4.172, 4.865, -15.615], [0.182, 4.861, -15.613], [0.231, 10.919, -15.473], [4.188, 10.906, -15.457], [2.207, 9.466, -15.123], [6.235, 9.513, -15.051], [6.185, 3.516, -14.931], [2.177, 3.542, -14.912], [6.184, 6.381, -13.889], [2.157, 6.522, -13.776], [6.147, 0.476, -13.54], [2.171, 0.379, -13.466], [0.069, 9.412, -12.672], [4.543, 9.244, -12.677], [4.178, 3.729, -12.63], [0.184, 3.767, -12.619], [2.372, 10.228, -11.619], [0.038, 6.517, -11.621], [4.134, 6.447, -11.6], [0.026, 1.209, -11.442], [4.134, 1.2, -11.367], [2.06, 6.209, -10.144], [6.646, 10.091, -10.115], [6.087, 6.172, -10.082], [2.05, 1.746, -10.061], [6.094, 1.843, -10.032], [1.02, 10.079, -9.666], [3.94, 10.156, -9.308], [2.031, 3.999, -8.834], [6.075, 4.019, -8.771], [6.04, 8.069, -8.519], [1.961, 8.02, -8.464], [6.066, 12.01, -8.425], [1.924, 0.024, -8.318], [4.03, 4.014, -7.321], [0.044, 4.015, -7.273], [4.022, 7.938, -7.054], [7.992, 7.961, -7.034], [4.027, 0.065, -6.968], [7.97, 0.043, -6.918], [4.015, 2.103, -5.7], [4.012, 5.928, -5.714], [4.014, 10.001, -5.665], [8.014, 2.099, -5.669], [8.019, 5.941, -5.695], [8.017, 9.995, -5.645], [6.015, 10.024, -4.253], [6.015, 2.005, -4.253], [6.015, 6.015, -4.253], [2.005, 10.024, -4.253], [2.005, 2.005, -4.253], [2.005, 6.015, -4.253], [6.015, 0.0, -2.835], [6.015, 4.01, -2.835], [6.015, 8.019, -2.835], [2.005, 12.029, -2.835], [2.005, 4.01, -2.835], [2.005, 8.019, -2.835], [0.0, 8.019, -1.418], [0.0, 0.0, -1.418], [0.0, 4.01, -1.418], [4.01, 8.019, -1.418], [4.01, 0.0, -1.418], [4.01, 4.01, -1.418], [0.0, 10.024, 0.0], [0.0, 2.005, 0.0], [0.0, 6.015, 0.0], [4.01, 10.024, 0.0], [4.01, 2.005, 0.0], [4.01, 6.015, 0.0], [2.005, 6.015, 1.418], [2.005, 10.024, 1.418], [2.005, 2.005, 1.418], [6.015, 6.015, 1.418], [6.015, 10.024, 1.418], [6.015, 2.005, 1.418], [2.005, 8.019, 2.835], [2.005, 12.029, 2.835], [2.005, 4.01, 2.835], [6.015, 8.019, 2.835], [6.015, 12.029, 2.835], [6.015, 4.01, 2.835], [4.01, 4.01, 4.253], [4.01, 8.019, 4.253], [4.01, 0.0, 4.253], [8.019, 4.01, 4.253], [8.019, 8.019, 4.253], [8.019, 0.0, 4.253], [4.007, 6.057, 5.721], [4.008, 10.03, 5.738], [4.012, 1.966, 5.63], [8.016, 6.058, 5.721], [8.018, 10.029, 5.735], [8.021, 1.966, 5.629], [6.018, 1.855, 7.003], [2.005, 1.855, 7.003], [6.009, 6.244, 7.125], [2.002, 6.245, 7.125], [2.001, 10.029, 7.174], [6.014, 10.029, 7.174], [1.976, 4.007, 8.244], [6.041, 4.007, 8.244], [6.012, 12.031, 8.659], [2.001, 12.032, 8.659], [6.014, 8.134, 8.767], [2.002, 8.134, 8.768], [-0.002, 2.868, 9.188], [4.008, 3.151, 9.224], [4.005, 0.029, 10.135], [-0.004, 12.054, 10.148], [4.007, 8.211, 10.271], [-0.003, 8.212, 10.277], [1.963, 4.457, 11.118], [6.048, 4.457, 11.117], [4.004, 2.274, 11.46], [-0.008, 2.267, 11.544], [4.005, 6.285, 11.817], [-0.005, 6.322, 11.862], [3.999, 10.264, 11.875], [8.009, 10.255, 11.88], [6.001, 0.657, 12.857], [2.007, 0.663, 12.864], [2.014, 7.977, 13.11], [6.001, 7.979, 13.11], [4.009, 4.745, 14.308], [-0.001, 4.74, 14.321], [-0.001, 10.554, 14.755], [4.008, 10.555, 14.756], [4.016, 1.574, 15.333], [-0.008, 1.576, 15.344], [4.011, 7.662, 15.626], [0.002, 7.664, 15.634], [6.015, 6.231, 16.02], [2.005, 6.231, 16.015], [6.014, 0.26, 16.058], [2.003, 0.268, 16.052], [2.002, 3.194, 17.22], [2.005, 9.189, 17.395], [6.012, 3.197, 17.223], [6.016, 9.187, 17.401], [-0.002, 0.445, 18.404], [0.001, 6.417, 18.443], [4.01, 0.446, 18.399], [4.011, 6.418, 18.44], [0.002, 9.424, 19.709], [-0.006, 3.39, 19.593], [4.011, 9.422, 19.707], [4.007, 3.39, 19.591], [2.008, 8.009, 20.198], [2.003, 2.027, 20.212], [6.018, 8.013, 20.226], [6.011, 2.022, 20.212], [1.996, 4.995, 21.386], [2.013, 11.056, 21.396], [6.005, 4.996, 21.392], [6.018, 11.056, 21.426], [-0.0, 2.248, 22.606], [0.023, 8.27, 22.558], [3.995, 2.246, 22.606], [3.997, 8.271, 22.561]]}, "structure_relaxed_in_r2scan": {"lattice_angstrom": [[8.019, 0.0, 0.0], [0.0, 12.029, 0.0], [-0.173, 0.322, 39.326]], "species": ["Si", "Si", "Si", "Si", "Si", "Si", "Si", "Si", "Ca", "Ca", "Ca", "Ca", "Ca", "Ca", "Ca", "Ca", "As", "As", "As", "As", "As", "Ga", "Ga", "Ga", "Ga", "Ga", "Ga", "Ca", "As", "As", "As", "As", "As", "As", "Ga", "Ga", "Ga", "Ga", "Ga", "Ga", "As", "As", "As", "As", "As", "As", "Ga", "Ga", "Ga", "Ga", "Ga", "Ga", "As", "As", "As", "As", "As", "As", "Ga", "Ga", "Ga", "Ga", "Ga", "Ga", "As", "As", "As", "As", "As", "As", "Ga", "Ga", "Ga", "Ga", "Ga", "Ga", "As", "As", "As", "As", "As", "As", "Ga", "Ga", "Ga", "Ga", "Ga", "Ga", "As", "As", "As", "As", "As", "As", "Ga", "Ga", "Ga", "Ga", "Ga", "Ga", "As", "As", "As", "As", "As", "As", "Ga", "Ga", "Ga", "Ga", "Ga", "Ga", "Ca", "Ca", "As", "As", "As", "As", "As", "As", "Ca", "Ca", "Ca", "Ca", "Ca", "Ca", "Ca", "Ca", "Si", "Si", "Si", "Si", "Si", "Si", "Si", "Si", "Ca", "Ca", "Ca", "Ca", "Ca", "Ca", "Ca", "Ca", "Si", "Si", "Si", "Si", "Si", "Si", "Si", "Si", "Ca", "Ca", "Ca", "Ca", "Ca", "Ca", "Ca", "Ca"], "cartesian_positions_angstrom": [[4.16, 4.817, -15.637], [0.164, 4.813, -15.635], [0.206, 10.854, -15.495], [4.169, 10.841, -15.477], [2.183, 9.382, -15.132], [6.217, 9.438, -15.061], [6.166, 3.444, -14.96], [2.166, 3.479, -14.939], [6.177, 6.352, -13.909], [2.141, 6.48, -13.8], [6.126, 0.47, -13.558], [2.152, 0.367, -13.481], [0.033, 9.357, -12.695], [4.486, 9.175, -12.728], [4.162, 3.676, -12.676], [0.162, 3.709, -12.671], [2.334, 10.201, -11.656], [0.025, 6.457, -11.589], [4.121, 6.386, -11.574], [0.016, 1.182, -11.399], [4.122, 1.186, -11.314], [2.05, 6.203, -10.13], [6.644, 10.125, -10.136], [6.076, 6.167, -10.06], [2.039, 1.758, -10.054], [6.089, 1.875, -10.022], [1.009, 10.107, -9.671], [3.929, 10.226, -9.383], [2.023, 4.006, -8.806], [6.071, 4.031, -8.732], [6.03, 8.097, -8.523], [1.959, 8.041, -8.468], [6.071, 12.027, -8.424], [1.925, 0.039, -8.303], [4.024, 4.023, -7.306], [0.044, 4.022, -7.256], [4.019, 7.956, -7.064], [7.983, 7.965, -7.042], [4.036, 0.068, -6.97], [7.966, 0.039, -6.912], [4.014, 2.105, -5.69], [4.01, 5.946, -5.707], [4.013, 10.007, -5.66], [8.015, 2.1, -5.658], [8.021, 5.951, -5.683], [8.018, 9.993, -5.635], [6.015, 10.024, -4.253], [6.015, 2.005, -4.253], [6.015, 6.015, -4.253], [2.005, 10.024, -4.253], [2.005, 2.005, -4.253], [2.005, 6.015, -4.253], [6.015, 0.0, -2.835], [6.015, 4.01, -2.835], [6.015, 8.019, -2.835], [2.005, 12.029, -2.835], [2.005, 4.01, -2.835], [2.005, 8.019, -2.835], [0.0, 8.019, -1.418], [0.0, 0.0, -1.418], [0.0, 4.01, -1.418], [4.01, 8.019, -1.418], [4.01, 0.0, -1.418], [4.01, 4.01, -1.418], [0.0, 10.024, 0.0], [0.0, 2.005, 0.0], [0.0, 6.015, 0.0], [4.01, 10.024, 0.0], [4.01, 2.005, 0.0], [4.01, 6.015, 0.0], [2.005, 6.015, 1.418], [2.005, 10.024, 1.418], [2.005, 2.005, 1.418], [6.015, 6.015, 1.418], [6.015, 10.024, 1.418], [6.015, 2.005, 1.418], [2.005, 8.019, 2.835], [2.005, 12.029, 2.835], [2.005, 4.01, 2.835], [6.015, 8.019, 2.835], [6.015, 12.029, 2.835], [6.015, 4.01, 2.835], [4.01, 4.01, 4.253], [4.01, 8.019, 4.253], [4.01, 0.0, 4.253], [8.019, 4.01, 4.253], [8.019, 8.019, 4.253], [8.019, 0.0, 4.253], [4.009, 6.059, 5.684], [4.009, 10.024, 5.715], [4.011, 1.976, 5.636], [8.019, 6.063, 5.702], [8.019, 10.026, 5.725], [8.02, 1.975, 5.632], [6.024, 1.902, 7.05], [1.997, 1.9, 7.049], [6.001, 6.202, 7.116], [2.016, 6.201, 7.116], [2.011, 10.021, 7.178], [6.008, 10.021, 7.177], [1.916, 4.052, 8.301], [6.1, 4.055, 8.303], [6.0, 12.02, 8.637], [2.019, 12.019, 8.636], [6.022, 8.104, 8.733], [1.995, 8.104, 8.732], [-0.003, 2.568, 9.11], [4.008, 3.45, 9.249], [4.009, -0.004, 10.112], [-0.001, 12.024, 10.126], [4.008, 8.176, 10.232], [-0.001, 8.19, 10.262], [1.904, 4.401, 11.152], [6.111, 4.401, 11.154], [4.008, 2.25, 11.358], [-0.002, 2.263, 11.609], [4.008, 6.212, 11.732], [-0.002, 6.32, 11.855], [4.009, 10.225, 11.825], [8.018, 10.221, 11.835], [5.995, 0.677, 12.864], [2.021, 0.677, 12.864], [2.03, 7.916, 13.08], [5.985, 7.914, 13.08], [4.007, 4.675, 14.272], [-0.002, 4.65, 14.286], [-0.002, 10.49, 14.713], [4.007, 10.492, 14.719], [4.007, 1.508, 15.346], [-0.003, 1.506, 15.396], [4.008, 7.617, 15.568], [-0.002, 7.63, 15.595], [6.016, 6.174, 16.006], [1.999, 6.176, 16.004], [6.012, 0.179, 16.074], [2.003, 0.181, 16.075], [2.002, 3.166, 17.176], [2.002, 9.149, 17.353], [6.01, 3.165, 17.176], [6.015, 9.149, 17.356], [-0.004, 0.357, 18.424], [-0.002, 6.343, 18.408], [4.008, 0.36, 18.417], [4.008, 6.34, 18.405], [-0.002, 9.369, 19.678], [-0.006, 3.325, 19.585], [4.012, 9.365, 19.674], [4.005, 3.33, 19.581], [2.006, 7.984, 20.215], [2.001, 1.981, 20.21], [6.014, 7.981, 20.23], [6.008, 1.978, 20.212], [1.996, 4.953, 21.382], [2.011, 10.993, 21.417], [6.004, 4.955, 21.387], [6.016, 10.997, 21.435], [0.001, 2.132, 22.625], [0.015, 8.154, 22.56], [3.99, 2.131, 22.623], [4.001, 8.153, 22.565]]}}], "notes_on_the_results": {"notes": ["in cells 1 and 2 the two interfaces together are rich in the semiconductor's anions, as the search could choose among a face's endings and add atoms; a real contact with fewer to draw on could have another barrier", "at electron barriers under 0.23 eV the Fermi level is inside r²SCAN's own conduction band, whose electrons may hold the barrier up", "in all of its cells the two crystals have mixed, so the interface isn't abrupt: the barrier there is that of the mixed layer found, and not of the contact's own crystal and face, and the interface energy includes the heat of that reaction, as far as this thin cell and short search let it go", "the search could add or remove atoms at the chemical potentials given, as if from a reservoir, and the interface energy includes what that gained; had the two crystals been their only source, with pure elements left over, the same cells would give 0.33 J/m², or less if those elements reacted in turn", "the calculated gap is 0.2 to 0.4 eV narrower than the measured one"]}, "run_times": ["structure search with the learned potential PET-MAD, 4 runs (83 to 160 atoms): 328 to 482 s each on 16 vCPUs (Intel Xeon).", "r²SCAN relaxation in our DFT code, 2 runs (111 to 160 atoms): 122 to 498 s each on 16 vCPUs (AMD EPYC).", "r²SCAN single point in our DFT code (111 atoms): 670 s on 16 vCPUs (Intel Xeon).", "r²SCAN single point in our DFT code (160 atoms): 190 s on 60 vCPUs (AMD EPYC)."]}